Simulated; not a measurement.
{"subject": "Diffusion of one Mo adatom at an A step (with a square microfacet) of Mg(0001)", "series": ["Adatoms at an A step (with a square microfacet) of Mg(0001), in which the adatom changes", "Mo adatoms at an A step (with a square microfacet) of metals' close-packed faces, in which the substrate's metal changes"], "substrate": "The cell has Mg₁₀₈ and one adatom, in 9.53 × 22.60 Å at 90°, and is 26.3 Å high. It was cut from the hcp crystal (a = 3.177 Å in r²SCAN+rVV10, and r²SCAN+rVV10's c/a of 1.618), with close-packed rows along x, and its lowest 54 atoms are held. The slab is the vicinal (1 0 -1 8) face, whose straight steps have no kinks and lie only four or five rows apart. The clean slab was relaxed in each semilocal method, also from one random shake, which found nothing lower by over 0.02 eV. No other reconstruction was tried, whatever the real face does.", "method": {"r²SCAN+rVV10": "Plane-wave PAW in the DFT code, with a cutoff of 450 eV (the middle of a smooth one), 4 × 2 k-points shifted off Γ, Gaussian smearing of 0.15 eV extrapolated to zero, and a dipole correction. Spin is collinear, with a free moment. Each site and saddle is converged to 0.03 eV/Å on DFT's own forces, and each saddle's DFT curvature along its path is negative or nearly zero, unless a doubt says otherwise. Forces had an SCF tolerance of 1e-6 eV an atom, which is looser than the default. Each energy had the default, and the program's search for lower electronic states.", "PBEsol": "Converged in the same way at its own lattice constant (-0.0%), with a cutoff of 420 eV. Its points began at r²SCAN+rVV10's, and it had no search of its own for other sites or paths.", "RPBE": "Converged in the same way at its own lattice constant (+1.7%), with a cutoff of 420 eV. Its points began at r²SCAN+rVV10's, and it had no search of its own for other sites or paths.", "search": "The learned potential PET-MAD-S v1.6.0 and then PET-OMat-S v1.0.0, corrected to this case's 27 r²SCAN+rVV10 points, proposed the structures. From 22 unlike places it found 3 sites and traced 2 paths between sites, and 2 exchanges with one surface atom, of which DFT followed the lowest if it came within about 0.6 eV of the hops. Every energy here is DFT's, but which sites a saddle joins, and the stability of each point in other directions, rest on that corrected potential.", "left_out": "The energies have no zero-point or thermal part, and no spin–orbit coupling. The cell is neutral, and the surface has no defects but those named."}, "known_errors": ["Against 5 measured barriers along steps, r²SCAN+rVV10's median error is 35% (0.27 eV), and against 10 measured Ehrlich–Schwoebel barriers it is 0.15 eV (120% of their mean size), with 0.68 eV the worst. PBEsol's are 39% and 136%, and RPBE's 30% and 98%. Always guessing the median measured value would err by 18% and 0.05 eV (44%), so both miss our marks. It was noticed afterwards that one measured descent probably counts from a trap at the step's brink. Counted so, r²SCAN+rVV10's median error falls to 0.10 eV (85%), which still misses. Real steps have kinks, at which descent can be easier. On flat faces, mostly of metals, r²SCAN+rVV10's barriers have a median error of 26% against 87 measurements, which misses our mark of 20%.", "Against 26 measured adsorption energies of metal atoms, nearly all on metals, r²SCAN+rVV10's median error is 26% (0.53 eV; always guessing the measured median gives 15%), and it binds too strongly in 21. That misses our mark of 10%.", "A harder search from other starts, begun on another potential, was made for 7 random cases of this sort (1 slower one had not ended, and may do worse). It changed none of 27 barriers by over 0.03 eV, and 1 more had a value in only one of the searches. Rearranged structures are only met by chance, and it met one over 0.1 eV below the usual search's lowest in none of those cases.", "In 4 random cases at steps, one more layer with a finer k-mesh and more vacuum changed barriers by a mean of 0.02 eV (4% of their mean size) and at most 0.05 eV, and adsorption energies by a mean of 0.01 eV (1% or less of their mean size) and at most 0.01 eV. It changed one case's Ehrlich–Schwoebel barriers by more, from +0.09 to -0.06 eV by a hop, and from -0.07 to -0.16 by exchange. Wider terraces weren't tried. "], "meanings": "An adsorption energy is from the clean slab and the free atom, and is negative where the atom binds. The terrace's hop runs along the step, between the first and second rows behind the edge's own. A barrier for descending counts from the lowest site at the brink, or from the terrace's if the brink has none. An Ehrlich–Schwoebel barrier is the descent's saddle less that of the terrace's hop. In an exchange the adatom takes the place of an atom of the edge, and pushes it out to the step's foot. Exchange on the terrace and along the foot isn't covered, though on some (100) faces it is the terrace's easier move.", "doubts": ["Some of these results are doubtful; see the notes after them."], "energies_eV": {"barrier for hopping along the step's foot": {"r²SCAN+rVV10": 0.364, "PBEsol": 0.409, "RPBE": 0.365}, "barrier for descending by a hop": {"r²SCAN+rVV10": 0.449, "PBEsol": 0.615, "RPBE": 0.396}, "barrier for descending by exchange": {"r²SCAN+rVV10": 0.041, "PBEsol": 0.001, "RPBE": 0.026}, "adsorption energy at the step's foot": {"r²SCAN+rVV10": -2.604, "PBEsol": -3.042, "RPBE": -2.318}, "adsorption energy in the rearranged structure": {"r²SCAN+rVV10": -3.691}}, "not_found": ["r²SCAN+rVV10 has no barrier for hopping on the terrace, as its search found no stable site or no path for that."], "agreement_between_methods": ["The barrier for hopping along the step's foot spans 0.045 eV among these 3 methods, or 12% of their mean size.", "The adsorption energy at the step's foot spans 0.724 eV among these 3 methods, or 27% of their mean size.", "Of descent by a hop and descent by exchange, descent by exchange is lower in r²SCAN+rVV10, PBEsol and RPBE.", "They agree on the sign of each energy that more than one of them gives."], "rates_per_second": {"about": "At 25, 100, 250 and 400 °C, for crossing one copy of that saddle from the site that its barrier counts from, by transition-state theory with no tunnelling or recrossing. Every method takes r²SCAN+rVV10's prefactors, which treat the adatom alone, on a held slab, as a quantum harmonic oscillator. The prefactors haven't been checked against measurements, and an error of 0.1 eV in a barrier changes a rate 49-fold at 25 °C and 5.6-fold at 400 °C.", "hopping along the step's foot": {"prefactor": "2.5e12, 2.5e12, 2.5e12, 2.5e12 (from vibrations of 2.4, 2.7 and 3.0 THz at the site, and 2.5 and 3.2 THz across the saddle)", "r²SCAN+rVV10": "1.8e6, 3.0e7, 7.8e8, 4.7e9", "PBEsol": "3.1e5, 7.5e6, 2.9e8, 2.2e9", "RPBE": "1.7e6, 2.9e7, 7.6e8, 4.6e9", "fastest_over_slowest": "5.8, 4.1, 2.7, 2.2"}, "descending by a hop": {"prefactor": "1.9e12, 1.9e12, 1.9e12, 1.9e12 (from vibrations of 1.3, 2.3 and 3.1 THz at the site, and 1.8 and 2.7 THz across the saddle)", "r²SCAN+rVV10": "4.9e4, 1.6e6, 8.9e7, 8.2e8", "PBEsol": "7.6e1, 9.3e3, 2.2e6, 4.7e7", "RPBE": "3.8e5, 8.4e6, 2.9e8, 2.0e9", "fastest_over_slowest": "5.0e3, 9.1e2, 1.3e2, 44"}, "descending by exchange": {"prefactor": "2.5e12, 2.5e12, 2.5e12, 2.5e12 (assumed to be that for hopping along the step's foot, so these rates may be tenfold off or more)", "note": "The barrier is under 3 kT from 25 °C in r²SCAN+rVV10, PBEsol and RPBE. The motion is then no longer by separate hops, and the rate is only a scale.", "r²SCAN+rVV10": "5.1e11, 7.0e11, 1.0e12, 1.2e12", "PBEsol": "2.4e12, 2.4e12, 2.4e12, 2.4e12", "RPBE": "9.1e11, 1.1e12, 1.4e12, 1.6e12", "fastest_over_slowest": "4.7, 3.5, 2.4, 2"}}, "sites_and_saddles_in_r²SCAN+rVV10": {"site at the brink": {"nearest_neighbours_A": "2 Mg at 2.81, 1 Mg at 3.13, 1 Mg at 3.20", "distance_beyond_the_edge's_row_A": -1.21, "height_over_the_edge's_row_A": 2.04, "most_displaced_atom_of_the_slab": "Mg, by 0.39 Å", "adatom's_Hirshfeld_moment_muB": 4.43, "cell's_moment_muB": 4.38, "change_in_the_work_function_eV": -0.13, "atoms_around_the_adatom_A": "Mo 0.00 0.00 0.00; Mg -0.86 -1.02 -2.47; Mg 0.89 2.02 -1.75; Mg -2.25 1.55 -1.54; Mg 2.24 -0.86 -2.11; Mg 0.78 -3.60 -2.83; Mg -4.00 -0.97 -2.19; Mg 4.04 1.65 -1.66; Mg -0.78 1.54 -4.35"}, "saddle of the descent by a hop": {"nearest_neighbours_A": "2 Mg at 2.90", "distance_beyond_the_edge's_row_A": 1.11, "height_over_the_edge's_row_A": 2.11, "most_displaced_atom_of_the_slab": "Mg, by 0.07 Å", "adatom's_Hirshfeld_moment_muB": 4.94, "cell's_moment_muB": 4.64, "change_in_the_work_function_eV": -0.17, "adatom's_rough_share_of_the_motion_along_the_path": 0.95, "atoms_around_the_adatom_A": "Mo 0.00 0.00 0.00; Mg 1.63 -0.56 -2.33; Mg -1.63 -0.56 -2.33; Mg 0.00 -3.18 -2.79; Mg 1.58 1.97 -4.21; Mg -1.59 1.97 -4.21"}, "saddle of the descent by exchange": {"nearest_neighbours_A": "1 Mg at 2.76, 1 Mg at 2.87, 1 Mg at 2.97, 1 Mg at 3.23", "distance_beyond_the_edge's_row_A": -0.98, "height_over_the_edge's_row_A": 1.76, "most_displaced_atom_of_the_slab": "Mg, by 0.94 Å, with its neighbours 1 Mo at 2.76, 1 Mg at 2.86, 1 Mg at 3.14, 1 Mg at 3.16 Å", "adatom's_Hirshfeld_moment_muB": 4.35, "cell's_moment_muB": 4.37, "change_in_the_work_function_eV": -0.07, "adatom's_rough_share_of_the_motion_along_the_path": 0.38, "atoms_around_the_adatom_A": "Mo 0.00 0.00 0.00; Mg -0.41 2.28 -1.50; Mg 1.35 -1.34 -2.14; Mg -1.79 -1.22 -2.04; Mg 2.70 1.25 -1.26; Mg -3.40 1.28 -1.30"}, "site at the step's foot": {"nearest_neighbours_A": "1 Mg at 2.87, 1 Mg at 2.88, 2 Mg at 2.98, 1 Mg at 3.03", "distance_beyond_the_edge's_row_A": 2.69, "height_over_the_edge's_row_A": -0.26, "most_displaced_atom_of_the_slab": "Mg, by 0.19 Å", "adatom's_Hirshfeld_moment_muB": 4.12, "cell's_moment_muB": 4.33, "change_in_the_work_function_eV": 0.01, "atoms_around_the_adatom_A": "Mo 0.00 0.00 0.00; Mg 1.63 -0.11 -2.36; Mg -1.64 -0.11 -2.36; Mg 1.58 -2.51 -0.26; Mg -1.59 -2.51 -0.26; Mg -0.01 2.54 -1.66; Mg -0.01 -2.76 -2.97"}, "saddle along the step's foot": {"nearest_neighbours_A": "1 Mg at 2.74, 1 Mg at 2.98, 2 Mg at 3.07", "distance_beyond_the_edge's_row_A": 3.15, "height_over_the_edge's_row_A": -0.34, "most_displaced_atom_of_the_slab": "Mg, by 0.39 Å", "adatom's_Hirshfeld_moment_muB": 4.32, "cell's_moment_muB": 4.31, "change_in_the_work_function_eV": 0.0, "adatom's_rough_share_of_the_motion_along_the_path": 0.84, "atoms_around_the_adatom_A": "Mo 0.00 0.00 0.00; Mg 0.00 -0.64 -2.66; Mg 0.00 -2.96 -0.35; Mg -1.56 2.06 -1.66; Mg 1.56 2.06 -1.66; Mg 3.12 -0.57 -2.18; Mg -3.12 -0.57 -2.18"}, "rearranged structure": {"nearest_neighbours_A": "1 Mg at 2.55, 2 Mg at 2.82, 1 Mg at 2.90, 2 Mg at 2.94, 2 Mg at 2.96", "distance_beyond_the_edge's_row_A": -5.45, "height_over_the_edge's_row_A": -0.35, "most_displaced_atom_of_the_slab": "Mg, by 3.65 Å, with its neighbours 1 Mo at 2.55 Å", "adatom's_Hirshfeld_moment_muB": 1.31, "cell's_moment_muB": 1.1, "change_in_the_work_function_eV": -0.22, "atoms_around_the_adatom_A": "Mo 0.00 0.00 0.00; Mg -0.01 -0.62 2.47; Mg -1.59 -0.24 -2.31; Mg 1.59 -0.24 -2.31; Mg 0.00 2.39 -1.64; Mg 1.50 -2.52 -0.08; Mg -1.51 -2.52 -0.08; Mg 1.48 2.32 1.09; Mg -1.48 2.32 1.08; Mg 3.04 -0.09 0.44; Mg -3.04 -0.09 0.44; Mg 0.00 -2.89 -2.86"}}, "clean_surface": {"work_function_eV": {"r²SCAN+rVV10": 3.79, "PBEsol": 3.72, "RPBE": 3.6}}, "free_atom": {"moment_muB": {"r²SCAN+rVV10": 6.0, "PBEsol": 6.0, "RPBE": 6.0}}, "notes_on_the_results": {"doubts": ["The search met a structure in which the atom has gone beneath the surface, or displaced or reacted with its atoms, and which is 1.09 eV lower in r²SCAN+rVV10. So any barriers are those of a metastable adatom, and the barrier to that structure, which wasn't calculated, may be lower."]}, "run_times": ["r²SCAN+rVV10 relaxation of a bulk metal in the DFT code (2 atoms): 15 s on 8 vCPUs (AMD EPYC).", "r²SCAN+rVV10 relaxation of a clean slab (108 atoms): 662 s on 16 vCPUs (Intel Xeon 6975P-C).", "search for sites and paths on the learned potential PET-MAD-S v1.6.0 (109 atoms): 582 s on 8 vCPUs (AMD EPYC).", "r²SCAN+rVV10 single points that steer the search in the DFT code, 9 runs (109 atoms): 18 to 30 s each on one H100.", "search for sites and paths on the learned potential PET-OMat-S v1.0.0, corrected to the DFT points so far, 3 runs (109 atoms): 209 to 377 s each on 8 vCPUs (AMD EPYC, Intel Xeon).", "r²SCAN+rVV10 points that settle a minimum, and its search for lower states, in the DFT code, 3 runs (109 atoms): 36 to 39 s each on one H100.", "r²SCAN+rVV10 points that settle a saddle, and its search for lower states, in the DFT code, 3 runs (109 atoms): 42 to 66 s each on one H100.", "r²SCAN+rVV10 single point of a clean slab, with the search for lower states, in the DFT code (108 atoms): 617 s on 16 vCPUs (AMD EPYC).", "r²SCAN+rVV10 states of a free atom in the DFT code (1 atoms): 25 s on 8 vCPUs (AMD EPYC).", "r²SCAN+rVV10 single points for the adatom's vibrations in the DFT code, 4 runs (109 atoms): 41 to 45 s each on one H100.", "PBEsol relaxation of a bulk metal in the DFT code (2 atoms): 7 s on 8 vCPUs (AMD EPYC).", "PBEsol relaxation of a clean slab, 2 runs (108 atoms): 31 to 399 s each on 16 vCPUs (AMD EPYC, AMD EPYC 9755).", "PBEsol single point of a clean slab, with the search for lower states, in the DFT code (108 atoms): 446 s on 16 vCPUs (Intel Xeon 6975P-C).", "PBEsol states of a free atom in the DFT code (1 atoms): 10 s on 8 vCPUs (AMD EPYC).", "PBEsol points that settle a minimum, and its search for lower states, in the DFT code, 2 runs (109 atoms): 31 to 38 s each on one H100.", "PBEsol points that settle a saddle, and its search for lower states, in the DFT code, 3 runs (109 atoms): 33 to 48 s each on one H100.", "RPBE relaxation of a bulk metal in the DFT code (2 atoms): 7 s on 8 vCPUs (AMD EPYC).", "RPBE relaxation of a clean slab, 2 runs (108 atoms): 67 to 487 s each on 16 vCPUs (Intel Xeon).", "RPBE single point of a clean slab, with the search for lower states, in the DFT code (108 atoms): 505 s on 16 vCPUs (AMD EPYC 9755).", "RPBE states of a free atom in the DFT code (1 atoms): 9 s on 8 vCPUs (AMD EPYC).", "RPBE points that settle a minimum, and its search for lower states, in the DFT code, 2 runs (109 atoms): 31 to 38 s each on one H100.", "RPBE points that settle a saddle, and its search for lower states, in the DFT code, 3 runs (109 atoms): 33 to 46 s each on one H100."]}